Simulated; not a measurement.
{"material": "rock-salt CaO with 4 Mg for Ca in 16 formula units, with its cations in a quasi-random order, stress-free", "wanted": "its permittivity, soft modes and gap, as a capacitor's dielectric", "series": ["rock-salt CaO with 4 M for Ca in 16 formula units, with its cations in a quasi-random order, stress-free: M changes", "rock-salt CaO with n times 1 Mg for Ca, with its cations in a quasi-random order, stress-free: the share changes", "rock-salt MO with 4 Mg for M in 16 formula units, with its cations in a quasi-random order, stress-free: M changes"], "method": "Plane-wave PAW DFT in VASP 6.6.1 (a patched build, r10), at 0 K and without spin, in a neutral periodic cell, Ca₁₂Mg₄O₁₆. It has a cutoff of 600 eV, mostly the GW potentials, a correction for Pulay stress, and 16 k-points, moved a quarter of a step off Γ. Its cations' order is the one in that cell whose pair correlations are nearest to a random alloy's. The learned potential PET-MAD searched for distortions from 34 shaken starts, and PBEsol relaxed its lowest 2 minima and went on from the lowest. Each functional relaxed the atoms and the lattice itself, and went on downhill wherever a vibration at Γ was unstable, alone or with a strain, whose stiffness was taken from the learned potential. So only distortions with this cell's period were tried. Force constants are by central differences: along all 93 directions in PBEsol, and along the soft and polar ones (10 in r²SCAN+rVV10 and 8 in the LDA) in the others, with PBEsol's between the rest. Optical permittivities and Born charges are by perturbation theory, which VASP doesn't have for meta-GGAs. So each permittivity that is labelled r²SCAN+rVV10 has that functional's structure and forces, but PBEsol's optical part and Born charges on that structure. For fields of 1 MV/cm, the atoms are relaxed at fixed strain under the field's forces on their zero-field Born charges, with the symmetry that the field leaves. Gaps are on a finer mesh through Γ. A hybrid's is for the r²SCAN+rVV10 structure, as PBEsol's gap there plus the hybrid's change from it on a coarse mesh. The dielectric-dependent hybrid is PBE0 with its share of exact exchange set to 1 over PBEsol's mean optical permittivity there.", "definitions": "Permittivities are relative and at fixed strain, for one domain with classical ions at 0 K, and have no part from moving walls, hopping defects or carriers. a, b and c are the conventional axes of the ideal rock-salt structure, as this cell deforms them. Where it shears them, values along a, b and c are along the three perpendicular directions that lie nearest to them. A mean is a third of the trace. A numerical range is for every force constant being 0.1 eV/Å² stiffer or softer, and a permittivity is given as over a value where a direction that carries a dipole is too flat to resolve. The permittivity between two fields is the change in electric displacement over the change in field, each applied to the relaxed cell. An axis's soft mode is the lowest transverse vibration that gives at least a tenth of the ions' permittivity along it, or else the one that gives most. Where several give about a tenth, a slight change in the forces can change which that is. A negative frequency is an imaginary one. A polar distortion is one that allows a polarisation which the ions on their ideal sites wouldn't, and may be only a dopant's off-centring. Shifts are from the nearest ideal sites, less the anions' mean shift. Their polarisation has no part from the electrons, and includes that of the atoms that move around a dopant or vacancy, which isn't ferroelectricity. Space groups hold within 0.012 Å, and coordinations are Hoppe's effective ones. A cell's framework is the bonds of the cations on Ca's sites, up to 1.3 times each one's mean length. The cell counts as its phase while it keeps most of the ideal framework's bonds, gains few others, and keeps roughly its shape, so it may be tilted, distorted, or rebuilt around a dopant.", "known_errors": ["Against measurements, where the first method is judged by marks that were set beforehand. In these checks alone, a cell with any polar distortion counts as having a 1/ε of 0, since none of the measured crystals is ferroelectric.", "1/ε of rock-salt oxides at room temperature, in r²SCAN+rVV10, PBEsol and the LDA: 4 values are off by a mean 20%, 32% and 29%, or with signs −18%, −32% and −27% (mark 20%). That passes.", "1/ε between undoped oxides or their axes, in r²SCAN+rVV10, PBEsol and the LDA: 20 changes are off by 23%, 24% and 26% of their mean size (mark 50%); the sign is right in 20, 20 and 20 of 20 (mark 80%). That passes. Scored again afterwards, with each polar cell's own permittivity: 20 changes are off by 24%, 26% and 26% of their mean size; the sign is right in 20, 19 and 20 of 20.", "1/ε with doping or alloying, in rutile, perovskites and MgO, where Al in rutile has only a sign, in r²SCAN+rVV10, PBEsol and the LDA: 7 changes are off by 132%, 122% and 136% of their mean size (mark 50%); the sign is right in 8, 5 and 7 of 10 (mark 80%). That misses. Scored again afterwards, with each polar cell's own permittivity: 7 changes are off by 62%, 72% and 63% of their mean size; the sign is right in 8, 6 and 7 of 10.", "The permittivity in a field has no check against measurements for such oxides.", "Undoped oxides' soft modes at room temperature, in r²SCAN+rVV10, PBEsol and the LDA: 11 values are off by a mean 17%, 27% and 15%, or with signs −14%, −27% and −9% (mark 15%). That misses.", "Undoped oxides' lattice constants at room temperature, in r²SCAN+rVV10, PBEsol and the LDA: 12 values are off by a mean 0.2%, 0.3% and 1.2%, or with signs −0.2%, −0.3% and −1.2% (mark 0.5%). That passes.", "Undoped oxides' optical permittivity, which for the first method is PBEsol's on its structure, in r²SCAN+rVV10, PBEsol and the LDA: 7 values are off by a mean 15%, 16% and 15%, or with signs 15%, 16% and 15% (mark 10%). That misses.", "Undoped oxides' gaps, mostly optical ones, in HSE06, the dielectric-dependent hybrid, r²SCAN+rVV10, PBEsol and the LDA: 18 values are off by a mean 8%, 6%, 29%, 42% and 40%, or with signs −2.6%, 3.0%, −29%, −42% and −40% (mark 10%); 11 changes are off by 38%, 20%, 38%, 48% and 43% of their mean size (mark 50%); the sign is right in 10, 11, 10, 9 and 10 of 11 (mark 80%). That passes.", "A finer k-mesh moved a soft mode's force constant by up to 0.1 eV/Å² in rutile, anatase and SrTiO₃, which is about 3% of a permittivity of 100, and 30% of one of 1,000. Equivalent axes can differ by as much. Four cases were repeated whole on finer meshes, which moved their gaps by under 1%.", "In the first 63 repeats in Quantum ESPRESSO, with other potentials, PBEsol's 1/ε differed by a median 3%. Soft crystals differed more: KTaO₃'s permittivity was about 330 here and 2,500 there, and BaO's 109 and 75.", "A doped cell is one arrangement, and not an average over them. So the arrangement, and the cell's shape, can decide the sign of a change, and of a trend with the share.", "The learned potential slightly favours polar forms. Of the first 135 cells that were searched again from another seed, two ended lower, by 1 and 4 meV per formula unit. "], "doubts": ["Some of these results are doubtful; see the notes after them."], "static_permittivity_along_a_b_c": {"r²SCAN+rVV10": [16.7, 16.7, 19.1], "PBEsol": [18.0, 18.0, 27.0], "LDA": [16.6, 16.6, 31.4]}, "mean_static_permittivity": {"r²SCAN+rVV10": 17.5, "PBEsol": 21.0, "LDA": 21.5}, "optical_permittivity_along_a_b_c": {"PBEsol on the r²SCAN+rVV10 structure": [3.77, 3.77, 3.78], "PBEsol": [3.77, 3.77, 3.78], "LDA": [3.77, 3.77, 3.78]}, "along c (the most polarisable axis in PBEsol)": {"static_permittivity's_numerical_range": {"r²SCAN+rVV10": [18.5, 19.9], "PBEsol": [24.8, 30.1], "LDA": [27.7, 37.7]}, "permittivity_between_fields_of_±1_MV_per_cm": {"r²SCAN+rVV10": 20.8, "PBEsol": 48.6, "LDA": 44.8}, "polarisation_gained_in_each_field_uC_per_cm2": {"r²SCAN+rVV10": [1.49, 2.01], "PBEsol": [1.88, 6.54], "LDA": [1.97, 5.79]}, "energy_stored_in_each_field_J_per_cm3": {"r²SCAN+rVV10": [0.73, 1.12], "PBEsol": [0.89, 0.98], "LDA": [0.91, 0.93]}}, "soft_mode_along_a_b_c_per_cm": {"r²SCAN+rVV10": [254, 254, 109], "PBEsol": [246, 246, 85], "LDA": [242, 242, 75]}, "its_share_of_the_ions'_permittivity": {"r²SCAN+rVV10": [0.08, 0.08, 0.24], "PBEsol": [0.11, 0.11, 0.48], "LDA": [0.11, 0.11, 0.62]}, "the_cell's_lowest_and_highest_optical_vibration_per_cm": {"PBEsol": [85, 525]}, "gap_eV": {"r²SCAN+rVV10": 4.53, "PBEsol": 3.91, "LDA": 3.81, "HSE06": 5.73, "dielectric-dependent hybrid": 6.62}, "dielectric-dependent_hybrid's_share_of_exact_exchange": 0.265, "space_group": {"r²SCAN+rVV10": "Cm, with a polar distortion", "PBEsol": "Cm, with a polar distortion", "LDA": "Cm, with a polar distortion"}, "a_b_c_A": {"r²SCAN+rVV10": [4.642, 4.642, 4.671], "PBEsol": [4.639, 4.639, 4.663], "LDA": [4.583, 4.583, 4.606]}, "angles_deg": {"r²SCAN+rVV10": [90.0, 90.0, 90.1], "PBEsol": [90.0, 90.0, 90.1], "LDA": [90.0, 90.0, 90.1]}, "volume_per_formula_unit_A3": {"r²SCAN+rVV10": 25.17, "PBEsol": 25.08, "LDA": 24.19}, "mean_polar_shift_of_Ca_along_a_b_c_A": {"r²SCAN+rVV10": [0.001, -0.001, 0.013], "PBEsol": [0.0, 0.0, 0.01], "LDA": [0.001, -0.001, 0.008]}, "polarisation_of_the_ions'_shifts_by_formal_charges_uC_per_cm2": {"r²SCAN+rVV10": 3.1, "PBEsol": 2.2, "LDA": 1.8}, "what_explains_them_in_r²SCAN+rVV10": {"by_element": {"Ca": {"mean_bond_A": 2.351, "shortest_bond_A": 2.294, "coordination": 5.9, "largest_shift_A": 0.07, "mean_PBEsol_born_charge_along_a_b_c_e": [2.35, 2.35, 2.36]}, "Mg": {"mean_bond_A": 2.221, "shortest_bond_A": 2.154, "coordination": 5.7, "largest_shift_A": 0.19, "mean_PBEsol_born_charge_along_a_b_c_e": [2.11, 2.11, 2.08]}, "O": {"largest_shift_A": 0.16, "mean_PBEsol_born_charge_along_a_b_c_e": [-2.29, -2.29, -2.29]}}, "framework's_bonds": {"ideal": 96, "lost": 0, "new": 0}, "valence_edge": {"over_the_mean_potential_at_the_oxygen_cores_eV": 121.2, "elements'_shares": {"O": 0.98}}, "conduction_edge": {"over_the_mean_potential_at_the_oxygen_cores_eV": 125.73, "elements'_shares": {"Ca": 0.95}}}, "changes": {"from": "rock-salt CaO, stress-free", "1000 over the mean static permittivity": {"r²SCAN+rVV10": -13.4, "PBEsol": -15.9, "LDA": -20.7, "methods_agree_on_the_sign": "yes"}, "the permittivity between fields of ±1 MV/cm along the most polarisable axis": {"r²SCAN+rVV10": 6.6, "PBEsol": 32.9, "LDA": 29.9, "methods_agree_on_the_sign": "yes"}, "the gap, in eV": {"r²SCAN+rVV10": 0.37, "PBEsol": 0.37, "LDA": 0.37, "HSE06": 0.39, "dielectric-dependent hybrid": 0.45, "methods_agree_on_the_sign": "yes"}}, "r²SCAN+rVV10_structure": {"cell_A": [[4.639, 4.638, 4.671], [4.638, 4.639, -4.671], [-4.646, 4.646, -4.672]], "fractional_positions": {"Ca": "0.2474 0.0029 0.7445; 0.0017 0.2486 0.2528; 0.9975 0.9975 0.0006; 0.2571 0.2469 0.0083; 0.9953 0.7547 0.7471; 0.9978 0.5033 0.4951; 0.5019 0.2481 0.7465; 0.2467 0.7522 0.4951; 0.7471 0.5026 0.7445; 0.5014 0.7483 0.2528; 0.5031 0.4929 0.0083; 0.7525 0.7525 0.0006", "Mg": "0.2723 0.4777 0.2583; 0.5053 0.0059 0.4955; 0.7508 0.9992 0.2575; 0.7441 0.2447 0.4955", "O": "0.9781 0.0118 0.4900; 0.9895 0.2498 0.7402; 0.0132 0.4995 0.0128; 0.5071 0.0009 0.0080; 0.2607 0.9999 0.2604; 0.4976 0.4894 0.4872; 0.9834 0.7666 0.2510; 0.2499 0.5001 0.7495; 0.2606 0.2524 0.4872; 0.5101 0.2399 0.2705; 0.7397 0.0103 0.7289; 0.5002 0.7605 0.7402; 0.2505 0.7368 0.0128; 0.7501 0.4893 0.2604; 0.7491 0.2429 0.0080; 0.7382 0.7719 0.4900"}}, "notes_on_the_results": {"doubts": ["In PBEsol and the LDA a field of 1 MV/cm seems to switch the cell to another polarisation or form, which may even lie slightly lower, so the permittivity between the fields includes that jump, and may not be reversible."]}, "run_times": ["a search with the learned potential PET-MAD, 3 runs (16 to 32 atoms): 26 to 69 s each on 16 vCPUs (AMD EPYC).", "PBEsol relaxation in VASP, 3 runs (32 atoms): 182 to 359 s each on 32 vCPUs (AMD EPYC, Intel Xeon).", "PBEsol forces on displaced atoms in VASP, 8 runs (32 atoms): 802 to 1,419 s each on 32 vCPUs (AMD EPYC, Intel Xeon).", "r²SCAN+rVV10 relaxation in VASP (32 atoms): 977 s on 32 vCPUs (Intel Xeon).", "PBEsol permittivity and Born charges by perturbation theory in VASP, 2 runs (32 atoms): 661 to 798 s each on 32 vCPUs (AMD EPYC).", "r²SCAN+rVV10 forces on displaced atoms in VASP, 5 runs (32 atoms): 590 to 836 s each on 32 vCPUs (AMD EPYC, Intel Xeon).", "r²SCAN+rVV10 relaxation under constant forces in VASP, 4 runs (32 atoms): 1,355 to 1,991 s each on 32 vCPUs (AMD EPYC, Intel Xeon).", "r²SCAN+rVV10 levels on a fine mesh in VASP (32 atoms): 553 s on 32 vCPUs (AMD EPYC).", "PBEsol relaxation under constant forces in VASP, 2 runs (32 atoms): 281 to 1,010 s each on 32 vCPUs (AMD EPYC, Intel Xeon).", "PBEsol levels on a fine mesh in VASP, 2 runs (32 atoms): 166 to 260 s each on 32 vCPUs (AMD EPYC, Intel Xeon).", "LDA relaxation in VASP (32 atoms): 256 s on 32 vCPUs (AMD EPYC).", "LDA forces on displaced atoms in VASP, 2 runs (32 atoms): 272 to 576 s each on 32 vCPUs (Intel Xeon).", "LDA permittivity and Born charges by perturbation theory in VASP (32 atoms): 700 s on 32 vCPUs (AMD EPYC).", "LDA relaxation under constant forces in VASP, 2 runs (32 atoms): 291 to 638 s each on 32 vCPUs (Intel Xeon).", "LDA levels on a fine mesh in VASP (32 atoms): 197 s on 32 vCPUs (Intel Xeon).", "HSE06 single point in VASP, 3 runs (16 to 32 atoms): 140 to 1,706 s each on 32 vCPUs (AMD EPYC, Intel Xeon).", "dielectric-dependent hybrid single point in VASP (32 atoms): 1,716 s on 32 vCPUs (AMD EPYC).", "PBEsol relaxation in VASP, 4 runs (16 atoms): 27 to 160 s each on 16 vCPUs (AMD EPYC, Intel Xeon).", "PBEsol forces on displaced atoms in VASP, 2 runs (16 atoms): 86 to 248 s each on 16 vCPUs (AMD EPYC).", "r²SCAN+rVV10 relaxation in VASP, 2 runs (16 atoms): 439 to 951 s each on 16 vCPUs (AMD EPYC).", "PBEsol permittivity and Born charges by perturbation theory in VASP, 2 runs (16 atoms): 111 to 528 s each on 16 vCPUs (AMD EPYC, Intel Xeon).", "r²SCAN+rVV10 forces on displaced atoms in VASP, 2 runs (16 atoms): 383 to 694 s each on 16 vCPUs (AMD EPYC).", "LDA relaxation in VASP, 2 runs (16 atoms): 36 to 184 s each on 16 vCPUs (AMD EPYC, Intel Xeon).", "LDA forces on displaced atoms in VASP, 2 runs (16 atoms): 42 to 131 s each on 16 vCPUs (AMD EPYC).", "PBEsol levels on a fine mesh in VASP, 2 runs (16 atoms): 38 to 185 s each on 16 vCPUs (AMD EPYC, Intel Xeon)."]}